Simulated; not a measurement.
{"formula": "LaPdBi", "space_group": "F-43m", "property": "relaxed structure and ground state", "method": {"name": "rVV10", "program": "VASP 6.6.1", "in_general": "The crystal is relaxed with density functional theory in VASP, a plane-wave PAW code, using rVV10, a nonlocal van der Waals functional, with spin. DFT starts from a learned potential's guess (PET-MAD or PET-OMat) where that lies near the starting structure, and from the starting structure too where the guess goes far. A few collinear magnetic orders are tried wherever a moment survives, and the relaxation keeps the starting symmetry unless such an order lowers it. All this is at 0 K, for perfectly ordered crystals, without zero-point energy, spin–orbit coupling or a Hubbard U. VASP gives the energies, forces and stresses, and our own optimiser moves the atoms and the cell, with the stress corrected for the finite cutoff.", "caveats": ["Spin–orbit coupling, which is left out, may narrow or close this gap. In our tests on 266 insulators with bismuth, pooled over methods from PBE and r²SCAN to hybrids and G₀W₀, it took 0.45 eV off the gap in the median, and up to 1.7."]}, "values": {"volume_Å3_per_atom": 28.77, "density_g_per_cm3": 8.74, "formation_energy_eV_per_atom": -0.949, "band_gap_eV": 0.08, "least_direct_gap_eV": 0.08, "magnetic_order": "none"}, "structure": {"cell": {"a": 7.015}, "sites": [["La", "4a", 0, 0, 0], ["Pd", "4c", 0.25, 0.25, 0.25], ["Bi", "4b", 0.5, 0.5, 0.5]], "relaxed_in": "rVV10", "starting_structure": "a calculated one from the Materials Project", "before_relaxation": {"space_group": "F-43m", "cell": {"a": 6.925}, "sites": [["La", "4a", 0, 0, 0], ["Pd", "4c", 0.25, 0.25, 0.25], ["Bi", "4b", 0.5, 0.5, 0.5]]}}, "notes_on_the_results": {"notes": ["Relaxed LaPdBi: space group F-43m, 3 atoms in the primitive cell, 28.77 Å³ per atom, 8.74 g/cm³", "Neighbours: La has 4 Pd at 3.04 Å and 6 Bi at 3.51 Å. Pd has 4 Bi at 3.04 Å and 4 La at 3.04 Å. Bi has 4 Pd at 3.04 Å and 6 La at 3.51 Å.", "Formation energy: −0.949 eV per atom, from double hcp La (space group P6_3/mmc), fcc Pd (space group Fm-3m, ferromagnetic in rVV10, unlike the real metal) and rhombohedral Bi (space group R-3m).", "Magnetism: no moments. No lower state came from starting with parallel spins.", "Band gap (rVV10): 0.08 eV, direct, at Γ. Spin–orbit coupling, which is left out, may narrow or close this gap. In our tests on 266 insulators with bismuth, pooled over methods from PBE and r²SCAN to hybrids and G₀W₀, it took 0.45 eV off the gap in the median, and up to 1.7."]}, "run_times": {"this_calculation": ["VASP, rVV10 single point, 3 runs (3 atoms, light settings): from 34 s (7×7×7 k-mesh) to 45 s (7×7×7 k-mesh, spin-polarised) on 16 vCPUs, summing to 2.0 min.", "The learned potential PET-OMat, finite-difference Hessian to precondition DFT's relaxation, 3 runs (3 atoms): 9 to 10 s each on 4 vCPUs (Intel Xeon), summing to 29 s.", "VASP, rVV10 relaxation, 3 runs (3 atoms, 3 steps): from 63 s (5×5×5 k-mesh) to 2.1 min (11×11×11 k-mesh) on 16 vCPUs, summing to 4.5 min.", "VASP, rVV10 single point with band energies (3 atoms, 8×8×8 k-mesh, bands at 72 k-points): 69 s on 16 vCPUs (AMD EPYC).", "Together these used 2.1 vCPU-hours."]}}